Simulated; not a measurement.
{"formula": "CdRu2O6", "space_group": "P-31m", "property": "effective masses", "method": {"name": "r²SCAN without spin–orbit coupling or phonons, as the bare bands' conductivity masses, averaged over each edge's carriers at 300 K", "program": "The DFT code and BoltzTraP2 26.3.1", "known_error": "We have no test on magnets, whose masses depend strongly on the functional."}, "notes": ["A carrier's mass is the harmonic mean over directions.", "The distance to the next band is the least at one k-point, among the states within 0.1 eV of the edge.", "The moments are held in their order, which a real crystal may have lost at 300 K. Another order, even of nearly the same energy, can halve or double a heavy mass.", "The remaining notes are on the crystal's structure and ground state.", "r²SCAN can choose the wrong magnetic order, or give one to a crystal that really has none."], "caution": "Some of these results are doubtful; see the notes after them.", "values": {"electron_mass_mₑ": 1.3, "electron_masses_by_direction_mₑ": {"in the ab plane": 1.1, "along c": 2.4}, "electron_density_of_states_mass_mₑ": 2.1, "effective_density_of_conduction_states_at_300_K_per_cm3": 7.8e+19, "distance_to_the_next_conduction_band_of_its_spin_eV": 0.16, "hole_mass_mₑ": 2.3, "hole_masses_by_direction_mₑ": {"in the ab plane": 1.7, "along c": 7.8}, "hole_density_of_states_mass_mₑ": 6.8, "effective_density_of_valence_states_at_300_K_per_cm3": 4.4e+20, "distance_to_the_next_valence_band_of_its_spin_eV": 0.0}, "structure": {"cell": {"a": 5.164, "c": 4.713}, "sites": [["Cd", "1a", 0, 0, 0], ["Ru", "2d", "1/3", "2/3", 0.5], ["O", "6k", 0.3684, 0, 0.2788]], "relaxed_in": "r²SCAN", "starting_structure": "a calculated one from the Alexandria database"}, "ground_state": {"method": "r²SCAN", "program": "dft", "energy_above_hull_meV_per_atom": 5, "magnetic_order": "antiferromagnetic"}, "notes_on_the_results": {"notes": ["The gap of these bands, 0.66 eV, is well under HSE06's, 1.86, so their edges may be other states than the real ones, or have other shapes.", "The magnetic cell is twice as large as the crystal's primitive cell. That folds the bands, so the next band can be the same one, brought from another wavevector.", "The remaining notes are on the crystal's structure and ground state.", "Without a U, the gap in r²SCAN of a compound with moments on an open d shell can be several times too narrow.", "The ground state leaves out spin–orbit coupling, which is strong on Ru, and can change or remove the moments, and with them the order and any gap."]}, "run_times": {"this_property": ["r²SCAN single point with band energies, 6 runs (18 atoms, 196 k-points, spin-polarised): from 4 s (bands at 2 k-points) to 54 s (bands at 320 k-points) on 16 vCPUs, summing to 2.3 min.", "BoltzTraP2, band interpolation and Boltzmann transport (18 atoms, 12 bands, 258 irreducible k-points): 15 s on 4 vCPUs (Intel Xeon).", "Together these used 38 vCPU-minutes."]}}